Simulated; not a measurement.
{"formula": "Ti4AlSnC2", "space_group": "P-6m2", "property": "optical response and colour of a metal", "method": {"name": "r²SCAN", "program": "dft", "known_error": "In our tests on 21 metals, its reflectance near 633 nm missed the measured one by 4 percentage points in the median, but by 19 to 28 in copper, TiN and AuAl₂, and in an earlier test by 38 in VN."}, "notes": ["The spectrum is that of independent particles, without local fields or spin–orbit coupling. The free electrons' damping isn't calculated, but taken as 0.1 eV. The transitions between bands are smeared by 0.1 eV, and their lifetimes, which would smooth peaks and dips, are left out.", "A reflectance is a flat surface's at normal incidence, and the colour is that of its mirror reflection in daylight. They and ε are means over polarisations. The film is free-standing and has that mean ε, and the sunlight is AM1.5G. The sphere is far smaller than the wavelength, and a value for a range is a mean over photon energy.", "The lowest plasmon is taken as the first energy at which ε₁ rises through zero with an ε₂ under 2, or under 5 if that zero is sharp. The strongest peak of energy loss can lie far higher. Over 8 eV ε₁ often grazes zero, so the plasmon can be many eV wide, and another zero could have counted. Its energy hasn't been tested against measurement."], "caution": "The crystal's structure or ground state is in some doubt; see the notes after the results.", "values": {"unscreened_plasma_energy_of_free_electrons_eV": 3.8, "least_unscreened_plasma_energy_over_polarisations_eV": 2.67, "polarisation_of_plasmon_and_onset": "across c", "lowest_plasmon_eV": 16.4, "interband_onset_eV": null, "reflectance_percent": {"450 nm": 43, "550 nm": 47, "633 nm": 49, "650 nm": 49}, "permittivity_at_633_nm": {"ε1": 4.4, "ε2": 18}, "interband_ε2": {"0.5 eV": 31, "0.75 eV": 30, "1 eV": 32, "1.25 eV": 26, "1.5 eV": 20, "2 eV": 18, "3 eV": 16, "5 eV": 11}, "colour_CIELAB": {"L*": 74, "a*": 0, "b*": 4, "C*": 4}, "sunlight_absorbed_by_an_opaque_piece_percent": 48, "daylight_through_a_10_nm_film_percent": 27, "width_of_hyperbolic_range_eV": 0.0, "absorption_of_a_small_sphere_in_water_um2_per_um3": {"400 to 700 nm": 13, "700 to 1350 nm": 5.7}, "mean_interband_ε2_from_800_to_2500_nm": 27}, "structure": {"cell": {"a": 3.112, "c": 13.702}, "sites": [["Ti", "2g", 0, 0, 0.329], ["Ti", "2h", "1/3", "2/3", 0.1644], ["Al", "1a", 0, 0, 0], ["Sn", "1d", "1/3", "2/3", 0.5], ["C", "2i", "2/3", "1/3", 0.2472]], "relaxed_in": "r²SCAN", "starting_structure": "a calculated one from the Open Quantum Materials Database"}, "ground_state": {"method": "r²SCAN", "program": "dft", "energy_above_hull_meV_per_atom": 28, "magnetic_order": "none"}, "notes_on_the_results": {"notes": ["The free electrons' plasma energy is 3.80 eV (4.3 across c and 2.7 along c). The plasmon is given for light polarised across c, where the crystal conducts best. That polarisation's ε₁ first rises through zero at 0.76 eV, but with an ε₂ of 35 that is too damped to count as a plasmon. The lowest zero that is sharp, or has little loss, is the plasmon at 16.40 eV.", "Up to 8 eV, the mean ε₂ of the transitions between bands has a local peak of 17 at 4.3 eV. For light polarised across c, the ε₂ of the transitions between bands is already over 1 at 0.3 eV, the lowest energy that is looked at, so no onset is given. A clear window, in which it stays under 1 just above the plasmon, is looked for only where the plasmon lies under 5 eV.", "The absorption of a small sphere of it in water has no strong, clear peak between 0.5 and 5 eV, but rises to 47 μm² per μm³ by 5 eV. The sphere's plasmon needs ε₁ near −3.5 and a small ε₂.", "From 4.14 eV to 5.36 eV, ε₁ is negative for one polarisation and positive for another, and that is the widest of several such stretches. But to count as hyperbolic it has to be larger in size than ε₂ in both, and no such range is 0.05 eV wide. Within that stretch it comes nearest at 4.37 eV, where ε is −3.3 + 16i across c and 4.2 + 19i along c.", "The remaining notes are on the crystal's structure and ground state.", "Another structure of this formula, one from our own calculations in space group Pmmn, lies 27 meV per atom below the crystal."]}, "run_times": {"this_property": ["r²SCAN single point with independent-particle optics (8 atoms, 784 k-points, 56 empty bands, k·p interpolation between the k-points): 22 min on 4 vCPUs (AMD EPYC)."]}}